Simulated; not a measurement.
{"formula": "BaCu4SnP2", "space_group": "P4/mmm", "property": "plasma frequency and Fermi velocity", "method": {"name": "r²SCAN", "program": "The DFT code and BoltzTraP2 26.3.1", "known_error": "In our tests on 28 metals, its plasma frequencies missed the measured ones by 13% in the median and were mostly too high, most of all in the magnets Fe and FeSn, at 1.7 and 2.6 times the measured."}, "notes": ["BoltzTraP2 interpolated the bands from 135 irreducible k-points. The sums over the Fermi surface are at 300 K, without spin–orbit coupling. The plasma frequency is Drude's, unscreened. All electrons are taken to have one mean free path λ, which isn't calculated. Correlations that make electrons heavier are left out.", "The remaining notes are on the crystal's structure and ground state.", "r²SCAN puts grey tin, the reference for Sn, about 0.1 eV per atom too far below white tin, the metal (against the real difference in Mehl et al., arXiv:2010.07168). So a metal's formation energy can be about 0.1 eV too high for each Sn atom, as our fit to measured intermetallics also finds, with a wide scatter. That changes its energy above the hull only where elemental Sn is a competing phase."], "values": {"plasma_frequency_eV": 4.28, "rms_fermi_velocity_1e5_m_per_s": 6.12, "resistivity_times_mean_free_path_1e-16_ohm_m2": 17.4, "lowest_plasma_frequency_eV": 3.21, "highest_plasma_frequency_eV": 4.73, "resistivity_times_mean_free_path_along_best_axis_1e-16_ohm_m2": 14.9, "resistivity_times_mean_free_path_along_worst_axis_1e-16_ohm_m2": 26.3}, "structure": {"cell": {"a": 4.027, "c": 9.356}, "sites": [["Ba", "1a", 0, 0, 0], ["Cu", "4i", 0, 0.5, 0.3124], ["Sn", "1b", 0, 0, 0.5], ["P", "2h", 0.5, 0.5, 0.2008]], "relaxed_in": "r²SCAN", "starting_structure": "a calculated one from the Alexandria database"}, "ground_state": {"method": "r²SCAN", "program": "dft", "energy_above_hull_meV_per_atom": 48, "magnetic_order": "none"}, "notes_on_the_results": {"notes": ["The plasma frequency is 4.73 eV in the ab plane and 3.21 along c, with a root mean square of 4.28. On their own k-mesh, these sums have 0.36 states per eV and atom at the Fermi level.", "The resistivity times λ is 14.9 × 10⁻¹⁶ Ω m² in the ab plane and 26.3 along c, with a harmonic mean of 17.4."]}, "run_times": {"this_property": ["r²SCAN single point with band energies, 2 runs (8 atoms, 294 k-points): 14 s (bands at 60 k-points) and 14 s (bands at 135 k-points) on 4 vCPUs (AMD EPYC).", "r²SCAN single point with band energies (8 atoms, 294 k-points, bands at 320 k-points): 12 s on 16 vCPUs (AMD EPYC).", "BoltzTraP2, band interpolation and Boltzmann transport, 2 runs (8 atoms, 5 bands): 6 s (60 irreducible k-points) and 7 s (135 irreducible k-points) on 4 vCPUs (AMD EPYC).", "Together these used 5.9 vCPU-minutes."]}}